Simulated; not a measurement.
{"formula": "Sc4AgAu5", "space_group": "P4/mmm", "property": "orbital make-up of the electronic states", "method": {"name": "r²SCAN, with Löwdin's projections of the states", "program": "our DFT code", "known_error": "In our tests on 61 crystals, our DFT code and VASP agreed within 0.05 eV on a centre and 1 point on a share nine times in ten, but another choice of orbitals often changes a share by 10 to 60% of itself, and typically moves a centre by 0.1 eV, or by 0.3 for an early metal's d and 0.7 for a metal's p."}, "notes": ["Our DFT code projects the states on free atoms' orbitals, made orthogonal by Löwdin's method, and our own script averages over energy, so counts and shares are approximate.", "A shell's centre is the mean energy of the middle 80% of its filled states, over all its element's atoms, and its marks are the means around their 10% and 90% points. Its count includes its share of the bonds, so a formally empty shell has one too.", "Energies are from the Fermi level, and states are counted down to −12 eV, or −17 for Sc 3d. A shell may have gaps between its marks, so its centre is a mean and needn't be a level. Weight in a distant band can pull a mark far out, and the centre too.", "Densities of states are of both spins, and are converged to about 5%, except beside narrow peaks and in dips. Those at the Fermi level are averaged over about 0.1 eV, so beside a steep edge they take in its tail.", "The rest of the states lies in shells that aren't named, such as most elements' outer s, or in no orbital, as between the atoms. Most metals' empty p shells aren't projected on, so their neighbours' counts and shares take in part of that weight.", "The d shell of Sc is wide enough to take in part of the neighbours' states, so its weight in the filled states and at the Fermi level can be too high.", "These states are calculated without spin–orbit coupling, which would split Au 5d."], "values": {"filled_shells": {"Sc 3d": {"electrons_per_atom": 1.9, "centre_eV": -2.54, "lower_mark_eV": -5.9, "upper_mark_eV": -0.3}, "Ag 4d": {"electrons_per_atom": 9.8, "centre_eV": -4.79, "lower_mark_eV": -6.3, "upper_mark_eV": -3.5}, "Au 5d": {"electrons_per_atom": 9.6, "centre_eV": -5.1, "lower_mark_eV": -6.1, "upper_mark_eV": -3.8}}, "states_at_the_fermi_level_per_eV_per_atom": 0.5, "mean_states_per_eV_per_atom_in_ranges_from_the_fermi_level": {"−1.5 to 0 eV": 0.46, "−0.3 to 0 eV": 0.53, "0 to 0.3 eV": 0.5, "0 to 1.5 eV": 0.93}, "shares_at_the_fermi_level_percent": {"Sc 3d": 57, "Au 5d": 8, "Ag 4d": 1, "the rest": 35}, "states_at_the_fermi_level_per_eV_per_atom_of_its_element": {"Sc 3d": 0.72, "Ag 4d": 0.029, "Au 5d": 0.077}}, "structure": {"cell": {"a": 3.396, "c": 16.42}, "sites": [["Sc", "2g", 0, 0, 0.1903], ["Sc", "2g", 0, 0, 0.3973], ["Ag", "1a", 0, 0, 0], ["Au", "1d", 0.5, 0.5, 0.5], ["Au", "2h", 0.5, 0.5, 0.0968], ["Au", "2h", 0.5, 0.5, 0.2967]], "relaxed_in": "r²SCAN", "starting_structure": "a calculated one from the Alexandria database"}, "ground_state": {"method": "r²SCAN", "program": "our DFT code", "energy_above_hull_meV_per_atom": 51, "magnetic_order": "none"}, "notes_on_the_results": {"notes": ["Within 1.5 eV of the Fermi level the density of states, per eV and atom and averaged over about 0.1 eV, is highest (1.36) at +1.45 eV. Within 1.5 eV of the Fermi level it is lowest (0.27) at the lower end of that range."]}, "run_times": {"this_property": ["Our DFT code, r²SCAN single point with density of states (10 atoms, 363 k-points, 1,444-point k-mesh for the density of states): 26 s on 16 vCPUs (Intel Xeon)."]}}